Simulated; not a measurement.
{"formula": "RbMnOSe", "space_group": "Pmmn", "property": "magnetic ground state among collinear orders", "method": {"name": "r²SCAN", "program": "dft", "known_error": "On metals of V to Ni other than oxides and halides in our tests, it told rightly whether a magnet has a net moment or is an antiferromagnet in 82 of 96, made strong magnets' net moments 14% too large on average, and gave moments to 13 of 22 that have no magnetic order. Its competing phases and elements may have used any of our builds. Put on one zero, their energies agreed within 0.13 meV per atom in nine of ten, but about one magnetic run in fifty ended in another state."}, "notes": ["The moments are spins alone, and a site's is that within a sphere whose radius is about 0.4 of its atom's shortest bond.", "Plain r²SCAN's moments in the antiferromagnetic metals that we tested were about right where the measured ones are large, but 1 to 2 μB too high where those are about 2 μB or less. Plain r²SCAN also gives moments, small or large, to many metals that have no magnetic order.", "Without a U, r²SCAN can turn an insulating sulfide or selenide with moments into a metal, as r²SCAN did GaV₄S₈ in our tests, though most such metals had no gap in HSE06 either."], "caution": "Some of these results are doubtful; see the notes after them.", "structure": {"origin_choice": 2, "cell": {"a": 5.635, "b": 5.8, "c": 10.985}, "sites": [["Rb", "2a", 0.25, 0.25, 0.0698], ["Rb", "2b", 0.25, 0.75, 0.27], ["Mn", "4e", 0.25, 0.0007, 0.5473], ["O", "4f", 0.5019, 0.25, 0.5037], ["Se", "4e", 0.25, 0.511, 0.7897]], "relaxed_in": "r²SCAN", "starting_structure": "a calculated one from the Open Quantum Materials Database"}, "values": {"magnetic_order": "antiferromagnetic", "kind_of_order_is_decided_in_this_method": true, "net_moment_μB_per_formula_unit": 0.0, "site_moments_μB": {"Mn": [3.87, -3.87]}, "list_of_orders": [{"order": "the ground state's order (spins opposed in all of the Mn–Mn pairs at 2.91 Å, all at 2.93 Å, all at 3.01 Å, none at 4.19 Å and all at 10.35 Å)", "energy_meV_per_magnetic_atom": -54}, {"order": "spins opposed in all of the Mn–Mn pairs at 2.91 Å, all at 2.93 Å, all at 3.01 Å, none at 4.19 Å and none at 10.35 Å", "energy_meV_per_magnetic_atom": -54}, {"order": "spins opposed in all of the Mn–Mn pairs at 2.91 Å, all at 2.93 Å, half at 3.01 Å, half at 4.19 Å and half at 10.35 Å", "energy_meV_per_magnetic_atom": -5.8}, {"order": "spins opposed in none of the Mn–Mn pairs at 2.91 Å, none at 2.93 Å, none at 3.01 Å, none at 4.19 Å and all at 10.35 Å", "energy_meV_per_magnetic_atom": -0.2}, {"order": "parallel spins", "energy_meV_per_magnetic_atom": 0}, {"order": "spins opposed in all of the Mn–Mn pairs at 2.91 Å, all at 2.93 Å, none at 3.01 Å, all at 4.19 Å and none at 10.35 Å", "energy_meV_per_magnetic_atom": 89}]}, "ground_state": {"method": "r²SCAN", "program": "dft", "energy_above_hull_meV_per_atom": 176}, "notes_on_the_results": {"notes": ["By their coarse meshes of k-points, the list's energies can be several meV off.", "The crystal's relaxation began in space group P2_1/m with 16 atoms in the primitive cell, and ended within 0.03 Å of the higher symmetry of space group Pmmn.", "Spins are opposed in all of the Mn–Mn pairs at 2.89 Å and in all at 2.91 Å. The spins form alternating (110) layers, 2.0 Å apart. The pairs that O bridges at over 140° are Mn–O–Mn at 4.17 Å (178°), all parallel.", "This is the lowest state found from 15 collinear starts. The list's distances and energies, per Mn, are from rougher runs with fewer k-points, on the structure relaxed from parallel spins. With the two compared states relaxed and with the full k-points, this state lies 61 meV per Mn below parallel spins. The list leaves out further states, from +17.0 up."]}}